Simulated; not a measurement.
{"formula": "La9Sn3C2", "space_group": "P-3m1", "property": "orbital make-up of the electronic states", "method": {"name": "r²SCAN, with Löwdin's projections of the states", "program": "our DFT code", "known_error": "In our tests on 61 crystals, our DFT code and VASP agreed within 0.05 eV on a centre and 1 point on a share nine times in ten, but another choice of orbitals often changes a share by 10 to 60% of itself, and typically moves a centre by 0.1 eV, or by 0.3 for an early metal's d and 0.7 for a metal's p."}, "notes": ["Our DFT code projects the states on free atoms' orbitals, made orthogonal by Löwdin's method, and our own script averages over energy, so counts and shares are approximate.", "A shell's centre is the mean energy of the middle 80% of its filled states, over all its element's atoms, and its marks are the means around their 10% and 90% points. Its count includes its share of the bonds, so a formally empty shell has one too.", "Energies are from the Fermi level, and states are counted down to −12 eV, or −17 for La 5d, Sn 5s, Sn 5p and C 2p. A shell may have gaps between its marks, so its centre is a mean and needn't be a level. Weight in a distant band can pull a mark far out, and the centre too.", "Densities of states are of both spins, and are converged to about 5%, except beside narrow peaks and in dips. Those at the Fermi level are averaged over about 0.1 eV, so beside a steep edge they take in its tail.", "The rest of the states lies in shells that aren't named, such as most elements' outer s, or in no orbital, as between the atoms. Most metals' empty p shells aren't projected on, so their neighbours' counts and shares take in part of that weight.", "The d shell of La is wide enough to take in part of the neighbours' states, so its weight in the filled states and at the Fermi level can be too high.", "The f shell of La is empty in the free atom, so its count is mixed in from other states, and its weight in the filled states and at the Fermi level depends much on the projection.", "These states are calculated without spin–orbit coupling, which would split Sn 5p.", "The remaining notes are on the crystal's structure and ground state.", "r²SCAN can give a metal moments that are too large, or that the real one lacks, and can choose the wrong order."], "caution": "The crystal's structure or ground state is in some doubt; see the notes after the results.", "values": {"filled_shells": {"La 5d": {"electrons_per_atom": 2.1, "centre_eV": -1.81, "lower_mark_eV": null, "upper_mark_eV": -0.3}, "La 4f": {"electrons_per_atom": 0.2, "centre_eV": -1.55, "lower_mark_eV": -4.5, "upper_mark_eV": -0.2}, "Sn 5s": {"electrons_per_atom": 1.4, "centre_eV": -7.14, "lower_mark_eV": -7.4, "upper_mark_eV": -6.9}, "Sn 5p": {"electrons_per_atom": 3.0, "centre_eV": -1.88, "lower_mark_eV": -2.7, "upper_mark_eV": -1.2}, "C 2p": {"electrons_per_atom": 2.9, "centre_eV": -2.33, "lower_mark_eV": -3.2, "upper_mark_eV": -1.5}}, "states_at_the_fermi_level_per_eV_per_atom": 0.76, "mean_states_per_eV_per_atom_in_ranges_from_the_fermi_level": {"−1.5 to 0 eV": 0.51, "−0.3 to 0 eV": 0.69, "0 to 0.3 eV": 0.88, "0 to 1.5 eV": 1.21}, "shares_at_the_fermi_level_percent": {"La 5d": 75, "La 4f": 9, "Sn 5p": 8, "C 2p": 2, "the rest": 5}, "states_at_the_fermi_level_per_eV_per_atom_of_its_element": {"La 5d": 0.9, "La 4f": 0.11, "Sn 5s": 0.01, "Sn 5p": 0.28, "C 2p": 0.11}}, "structure": {"cell": {"a": 7.296, "c": 8.92}, "sites": [["La", "3e", 0.5, 0, 0], ["La", "6i", 0.1696, 0.8304, 0.3316], ["Sn", "1a", 0, 0, 0], ["Sn", "2d", "1/3", "2/3", 0.6663], ["C", "2d", "1/3", "2/3", 0.1803]], "relaxed_in": "r²SCAN", "starting_structure": "a calculated one from the Alexandria database"}, "ground_state": {"method": "r²SCAN", "program": "our DFT code", "energy_above_hull_meV_per_atom": 0, "magnetic_order": "ferromagnetic", "kind_of_order_is_decided_in_this_method": false}, "notes_on_the_results": {"notes": ["Part of La 5d lies far down, among the s bands, which pull its lower mark down to −5.7 eV, so that isn't given as a value.", "Within 1.5 eV of the Fermi level the density of states, per eV and atom and averaged over about 0.1 eV, is highest (1.65) at +1.00 eV. Within 1.5 eV of the Fermi level it is lowest (0.12) at −1.00 eV.", "The remaining notes are on the crystal's structure and ground state.", "The magnetic order is undecided, since a rougher run with opposed spins, which are slight within the atomic spheres, ended near or below parallel spins and wasn't followed up."]}, "run_times": {"this_property": ["Our DFT code, r²SCAN single point with density of states, 2 runs (14 atoms, 968-point k-mesh for the density of states, spin-polarised): 2.3 min (144 k-points) and 3.2 min (486 k-points) on 16 vCPUs (Intel Xeon)."]}}